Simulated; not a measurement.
{"formula": "Hf3TiS8", "space_group": "R-3m", "property": "electronic permittivity and Born charges", "method": {"name": "HSE06 perturbation theory, with the ions held, on the structure from r²SCAN+rVV10", "program": "dft", "known_error": "In our tests of HSE06 on 19 crystals without moments, the electronic permittivity was typically 2% from the measured one, and at worst 35% too low."}, "notes": ["The indices and the reflectance, at normal incidence, hold well below the gap and above the vibrations, and the polarisability is by Clausius and Mossotti's relation. A single permittivity is a mean over directions, and the single index and the reflectance follow from the mean electronic permittivity. The principal indices are listed lowest first, and the birefringence is their spread.", "Tensors have x along a and y in the plane of a and b, and a Born tensor is that of the atom at its site's listed position, with a row for each direction of the field. An element's sites are numbered in the structure's order.", "The structure's stability wasn't tested in HSE06.", "The values leave out spin–orbit coupling."], "caution": "Some of these results are doubtful; see the notes after them.", "structure": {"cell": {"a": 7.165, "c": 17.959}, "sites": [["Hf", "9d", 0.5, 0, 0.5], ["Ti", "3b", 0, 0, 0.5], ["S", "6c", 0, 0, 0.2476], ["S", "18h", 0.1615, 0.8385, 0.579]], "relaxed_in": "r²SCAN+rVV10", "starting_structure": "a calculated one from the Alexandria database"}, "values": {"electronic_permittivity": 7.49, "refractive_index": 2.74, "principal_refractive_indices": [2.115, 3.001, 3.001], "birefringence": 0.886, "reflectance_below_the_gap": 0.216, "electronic_polarisability_Å3_per_formula_unit": 43.5, "electronic_permittivity_tensor": [[9.01, 0, 0], [0, 9.01, 0], [0, 0, 4.47]], "born_charges_e": [{"site": "Hf", "mean": 5.0, "tensor": [[7.25, 0, 0], [0, 5.97, 0.53], [0, 0.23, 1.78]]}, {"site": "Ti", "mean": 5.2, "tensor": [[6.81, 0, 0], [0, 6.81, 0], [0, 0, 1.98]]}, {"site": "S1", "mean": -2.45, "tensor": [[-3.2, 0, 0], [0, -3.2, 0], [0, 0, -0.95]]}, {"site": "S2", "mean": -2.55, "tensor": [[-3.54, 0.28, -0.04], [0.28, -3.21, 0.02], [-0.09, 0.05, -0.91]]}]}, "ground_state": {"method": "r²SCAN+rVV10", "program": "dft", "energy_above_hull_meV_per_atom": 21, "magnetic_order": "none"}, "notes_on_the_results": {"notes": ["Those differ slightly, which adds to the error of any difference between the runs, and can by itself fail a check.", "The field's first k-mesh was too coarse, so HSE06's response is from a finer one.", "Where the gap without exact exchange is narrow or closed, as it is here, HSE06's electronic permittivity can be far off.", "The remaining notes are on the crystal's structure and ground state.", "The crystal's relaxation began in space group C2/m with 12 atoms in the primitive cell, and ended within 0.03 Å of the higher symmetry of space group R-3m.", "At its size, the gap in r²SCAN+rVV10 is typically 20 to 40% too narrow, by our tests, and can be under half the real one."]}, "run_times": {"this_property": ["HSE06 single point (12 atoms, 3×3×3 k-mesh): 41 s on 16 vCPUs (Intel Xeon).", "HSE06 DFPT permittivity and Born charges with their ground state (12 atoms, 3×3×3 k-mesh): 19 min on 16 vCPUs (Intel Xeon).", "r²SCAN DFPT permittivity and Born charges with their ground state (12 atoms, 3×3×3 k-mesh): 2.0 min on 16 vCPUs (Intel Xeon).", "r²SCAN DFPT permittivity and Born charges with their ground state (12 atoms, 108 k-points, further k-points of its own for the field's response): 1.9 min on 16 vCPUs (Intel Xeon).", "HSE06 DFPT permittivity and Born charges with their ground state (12 atoms, 5×5×5 k-mesh, further k-points of its own for the field's response): 18 min on 32 vCPUs (Intel Xeon).", "Together these used 16 vCPU-hours."]}}